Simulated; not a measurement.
{"formula": "CsPdHg3", "space_group": "Pm-3m", "property": "optical response and colour of a metal", "method": {"name": "r²SCAN", "program": "dft", "known_error": "In our tests on 21 metals, its reflectance near 633 nm missed the measured one by 4 percentage points in the median, but by 19 to 28 in copper, TiN and AuAl₂, and in an earlier test by 38 in VN."}, "notes": ["The spectrum is that of independent particles, without local fields or spin–orbit coupling. The free electrons' damping isn't calculated, but taken as 0.1 eV. The transitions between bands are smeared by 0.1 eV, and their lifetimes, which would smooth peaks and dips, are left out.", "A reflectance is a flat surface's at normal incidence, and the colour is that of its mirror reflection in daylight. They and ε are means over polarisations. The film is free-standing and has that mean ε, and the sunlight is AM1.5G. The sphere is far smaller than the wavelength, and a value for a range is a mean over photon energy. The dip is the lowest clear local minimum from 390 to 750 nm, and its place is only rough.", "The lowest plasmon is taken as the first energy at which ε₁ rises through zero with an ε₂ under 2, or under 5 if that zero is sharp."], "structure": {"cell": {"a": 5.386}, "sites": [["Cs", "1a", 0, 0, 0], ["Pd", "1b", 0.5, 0.5, 0.5], ["Hg", "3c", 0, 0.5, 0.5]], "relaxed_in": "r²SCAN", "starting_structure": "a calculated one from the Open Quantum Materials Database"}, "values": {"unscreened_plasma_energy_of_free_electrons_eV": 4.65, "lowest_plasmon_eV": null, "interband_onset_eV": null, "reflectance_percent": {"450 nm": 47, "550 nm": 34, "633 nm": 42, "650 nm": 44}, "permittivity_at_633_nm": {"ε1": -1.9, "ε2": 5.7}, "dip_in_reflectance": {"wavelength_nm": 530, "reflectance_percent": 34}, "interband_ε2": {"0.5 eV": 35, "0.75 eV": 17, "1 eV": 9.2, "1.25 eV": 5.2, "1.5 eV": 5.1, "2 eV": 5.4, "3 eV": 3.4, "5 eV": 4.1}, "plasmonic_quality_−ε1/ε2_at_633_nm": 0.33, "colour_CIELAB": {"L*": 67, "a*": 9, "b*": -10, "C*": 13}, "sunlight_absorbed_by_an_opaque_piece_percent": 43, "daylight_through_a_10_nm_film_percent": 55, "absorption_of_a_small_sphere_in_water_um2_per_um3": {"400 to 700 nm": 43, "700 to 1350 nm": 15}, "mean_interband_ε2_from_800_to_2500_nm": 12}, "ground_state": {"method": "r²SCAN", "program": "dft", "energy_above_hull_meV_per_atom": 0, "magnetic_order": "none"}, "notes_on_the_results": {"notes": ["The mean ε₁ first rises through zero at 2.31 eV, but with an ε₂ of 6.2 that is too damped to count as a plasmon. The mean ε has no plasmon up to 20 eV.", "Up to 8 eV, the mean ε₂ of the transitions between bands has local peaks of 7.6 at 2.5 eV and 5.1 at 4.6 eV. It is already over 1 at 0.3 eV, the lowest energy that is looked at, so no onset is given.", "Between 0.5 and 5 eV, a small sphere of it in water absorbs with its most prominent peak at 3.04 eV, where its cross-section for each volume is 78 μm² per μm³ and ε is −1.8 + 3.2i. The sphere's plasmon needs ε₁ near −3.5 and a small ε₂."]}, "run_times": {"this_property": ["r²SCAN single point with independent-particle optics (5 atoms, 500 k-points, 92 bands, k·p interpolation between the k-points): 39 s on 4 vCPUs (Intel Xeon)."]}}